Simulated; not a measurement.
{"formula": "CuCdCl4·4H2O", "space_group": "P-1", "property": "electronic permittivity and Born charges", "method": {"name": "HSE06 perturbation theory, with the ions held, on the structure from r²SCAN+rVV10, in its magnetic order", "program": "dft", "known_error": "In our tests of HSE06 on 15 magnetic insulators, beside four in which it gave no value or didn't finish, the electronic permittivity was typically 6% from the measured one, and no crystal's mean error was much over 10%, except in two compounds of Eu, whose values were 20 and 51% too high, but no tested crystal was molecular or hydrogen-bonded or was made of layers or chains."}, "notes": ["The indices and the reflectance, at normal incidence, hold well below the gap and above the vibrations, and the polarisability is by Clausius and Mossotti's relation. A single permittivity is a mean over directions, and the single index and the reflectance follow from the mean electronic permittivity. The principal indices are listed lowest first, and the birefringence is their spread.", "Tensors have x along a and y in the plane of a and b, and a Born tensor is that of the atom at its site's listed position, with a row for each direction of the field. An element's sites are numbered in the structure's order.", "The structure's stability wasn't tested in HSE06.", "The remaining notes are on the crystal's structure and ground state.", "Without a U, the gap in r²SCAN+rVV10 of a compound with moments on an open d shell can be several times too narrow.", "r²SCAN+rVV10 can choose the wrong magnetic order, or give one to a crystal that really has none."], "caution": "Some of these results are doubtful; see the notes after them.", "values": {"electronic_permittivity": 2.93, "refractive_index": 1.71, "principal_refractive_indices": [1.649, 1.682, 1.798], "birefringence": 0.149, "reflectance_below_the_gap": 0.069, "electronic_polarisability_Å3_per_formula_unit": 20.6, "electronic_permittivity_tensor": [[2.97, 0.03, -0.19], [0.03, 2.72, -0.02], [-0.19, -0.02, 3.09]], "born_charges_e": [{"site": "Cu", "mean": 1.93, "tensor": [[2.11, -0.02, -0.16], [0, 1.78, 0.05], [-0.41, -0.11, 1.91]]}, {"site": "Cd", "mean": 2.46, "tensor": [[2.69, 0.01, -0.13], [0.02, 2.02, -0.07], [0.04, 0.15, 2.66]]}, {"site": "O1", "mean": -1.16, "tensor": [[-0.85, 0.08, 0.05], [0.18, -1.39, -0.03], [0.16, -0.04, -1.25]]}, {"site": "O2", "mean": -1.19, "tensor": [[-0.89, 0.08, 0.08], [0.07, -1.35, 0.01], [0.07, 0.01, -1.32]]}, {"site": "H1", "mean": 0.55, "tensor": [[0.51, 0.14, -0.09], [0.19, 0.56, -0.14], [-0.12, -0.13, 0.59]]}, {"site": "H2", "mean": 0.7, "tensor": [[0.36, -0.02, 0.08], [-0.05, 0.74, -0.59], [0.05, -0.43, 0.99]]}, {"site": "H3", "mean": 0.67, "tensor": [[0.67, -0.23, -0.28], [-0.38, 0.63, 0.36], [-0.34, 0.29, 0.72]]}, {"site": "H4", "mean": 0.58, "tensor": [[0.34, 0.03, 0.02], [0.05, 0.68, 0.34], [0.1, 0.23, 0.74]]}, {"site": "Cl1", "mean": -1.23, "tensor": [[-1.4, -0.05, 0.13], [-0.04, -1.24, 0.04], [0.1, 0, -1.05]]}, {"site": "Cl2", "mean": -1.12, "tensor": [[-1.15, -0.04, 0.15], [-0.04, -0.52, 0.02], [0.16, 0.04, -1.7]]}]}, "structure": {"cell": {"a": 3.864, "b": 6.946, "c": 8.583, "alpha": 87.95, "beta": 83.01, "gamma": 74.74}, "sites": [["Cu", "1a", 0, 0, 0], ["Cd", "1f", 0.5, 0, 0.5], ["O", "2i", 0.1288, 0.7186, 0.9551], ["O", "2i", 0.2679, 0.494, 0.2092], ["H", "2i", 0.1098, 0.4097, 0.2459], ["H", "2i", 0.1531, 0.6399, 0.0541], ["H", "2i", 0.3542, 0.6634, 0.8853], ["H", "2i", 0.278, 0.5694, 0.3016], ["Cl", "2i", 0.1277, 0.737, 0.53], ["Cl", "2i", 0.4345, 0.0595, 0.8063]], "relaxed_in": "r²SCAN+rVV10", "starting_structure": "a measured one from the Crystallography Open Database"}, "ground_state": {"method": "r²SCAN+rVV10", "program": "dft", "energy_above_hull_meV_per_atom": 0, "magnetic_order": "antiferromagnetic", "kind_of_order_is_decided_in_this_method": false}, "notes_on_the_results": {"notes": ["Light that passes straight through the layers has indices of 1.682 and 1.797, which differ by 0.116.", "Where the gap without exact exchange is narrow or closed, as it is here, HSE06's electronic permittivity can be far off.", "The remaining notes are on the crystal's structure and ground state.", "The magnetic order is undecided, since the lowest states are too close to rank with confidence.", "The gap depends on the order: in r²SCAN+rVV10 and on the same k-points, another state, with a net moment of 1.0 μB per formula unit, has a gap that is 0.07 eV narrower."]}, "run_times": {"this_property": ["HSE06 single point (36 atoms, 20 k-points, spin-polarised): 46 s on 16 vCPUs (AMD EPYC).", "HSE06 DFPT permittivity and Born charges with their ground state (36 atoms, 20 k-points, further k-points of its own for the field's response, spin-polarised): 13 min on 32 vCPUs (AMD EPYC).", "Together these used 7.1 vCPU-hours."]}}